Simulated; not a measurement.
{"subject": "Diffusion of one Bi adatom at an A step (with a square microfacet) of Al(111)", "series": ["Adatoms at an A step (with a square microfacet) of Al(111), in which the adatom changes", "Bi adatoms at an A step (with a square microfacet) of metals' close-packed faces, in which the substrate's metal changes"], "substrate": "The cell has Al₈₀ and one adatom, in 11.28 × 11.63 Å at 90°, and is 24.7 Å high. It was cut from the fcc crystal (a = 3.990 Å in r²SCAN+rVV10), with close-packed rows along x, and its lowest 40 atoms are held. The slab is the vicinal (3 2 2) face, whose straight steps have no kinks and lie only four or five rows apart. The clean slab was relaxed in each semilocal method, also from one random shake, which found nothing lower by over 0.02 eV. No other reconstruction was tried, whatever the real face does.", "method": {"r²SCAN+rVV10": "Plane-wave PAW in the DFT code, with a cutoff of 450 eV (the middle of a smooth one), 3 × 3 k-points centred on Γ, Gaussian smearing of 0.15 eV extrapolated to zero, and a dipole correction. Sites and saddles were run without spin, unless a test of each found a lower magnetic state. Each site and saddle is converged to 0.03 eV/Å on DFT's own forces, and each saddle's DFT curvature along its path is negative or nearly zero, unless a doubt says otherwise. Forces had an SCF tolerance of 1e-6 eV an atom, which is looser than the default. Each energy had the default, and the program's search for lower electronic states.", "PBEsol": "Converged in the same way at its own lattice constant (+0.6%), with a cutoff of 420 eV. Its points began at r²SCAN+rVV10's, and it had no search of its own for other sites or paths.", "RPBE": "Converged in the same way at its own lattice constant (+1.9%), with a cutoff of 420 eV. Its points began at r²SCAN+rVV10's, and it had no search of its own for other sites or paths.", "search": "The learned potential PET-MAD-S v1.6.0 and then PET-OMAD-S v1.0.0, corrected to this case's 36 r²SCAN+rVV10 points, proposed the structures. From 19 unlike places it found 8 sites and traced 11 paths between sites, and 5 exchanges with one surface atom, of which DFT followed the lowest if it came within about 0.6 eV of the hops. Every energy here is DFT's, but which sites a saddle joins, and the stability of each point in other directions, rest on that corrected potential.", "left_out": "The energies have no zero-point or thermal part, and no spin–orbit coupling. The cell is neutral, and the surface has no defects but those named."}, "known_errors": ["Against 5 measured barriers along steps, r²SCAN+rVV10's median error is 35% (0.27 eV), and against 10 measured Ehrlich–Schwoebel barriers it is 0.15 eV (120% of their mean size), with 0.68 eV the worst. PBEsol's are 39% and 136%, and RPBE's 30% and 98%. Always guessing the median measured value would err by 18% and 0.05 eV (44%), so both miss our marks. It was noticed afterwards that one measured descent probably counts from a trap at the step's brink. Counted so, r²SCAN+rVV10's median error falls to 0.10 eV (85%), which still misses. Real steps have kinks, at which descent can be easier. On flat faces, mostly of metals, r²SCAN+rVV10's barriers have a median error of 26% against 87 measurements, which misses our mark of 20%.", "Against 26 measured adsorption energies of metal atoms, nearly all on metals, r²SCAN+rVV10's median error is 26% (0.53 eV; always guessing the measured median gives 15%), and it binds too strongly in 21. That misses our mark of 10%.", "A harder search from other starts, begun on another potential, was made for 7 random cases of this sort (1 slower one had not ended, and may do worse). It changed none of 27 barriers by over 0.03 eV, and 1 more had a value in only one of the searches. Rearranged structures are only met by chance, and it met one over 0.1 eV below the usual search's lowest in none of those cases.", "In 4 random cases at steps, one more layer with a finer k-mesh and more vacuum changed barriers by a mean of 0.02 eV (4% of their mean size) and at most 0.05 eV, and adsorption energies by a mean of 0.01 eV (1% or less of their mean size) and at most 0.01 eV. It changed one case's Ehrlich–Schwoebel barriers by more, from +0.09 to -0.06 eV by a hop, and from -0.07 to -0.16 by exchange. Wider terraces weren't tried. "], "meanings": "An adsorption energy is from the clean slab and the free atom, and is negative where the atom binds. The terrace's hop runs along the step, between the first and second rows behind the edge's own. A barrier for descending counts from the lowest site at the brink, or from the terrace's if the brink has none. An Ehrlich–Schwoebel barrier is the descent's saddle less that of the terrace's hop. In an exchange the adatom takes the place of an atom of the edge, and pushes it out to the step's foot. Exchange on the terrace and along the foot isn't covered, though on some (100) faces it is the terrace's easier move.", "energies_eV": {"barrier for hopping on the terrace": {"r²SCAN+rVV10": 0.176, "PBEsol": 0.16, "RPBE": 0.173}, "barrier for hopping along the step's foot": {"r²SCAN+rVV10": 0.361, "PBEsol": 0.32, "RPBE": 0.325}, "barrier for descending by a hop": {"r²SCAN+rVV10": 0.453, "PBEsol": 0.454, "RPBE": 0.385}, "Ehrlich–Schwoebel barrier, by a hop": {"r²SCAN+rVV10": 0.227, "PBEsol": 0.279, "RPBE": 0.175}, "barrier for descending by exchange": {"r²SCAN+rVV10": 0.452, "PBEsol": 0.369, "RPBE": 0.445}, "Ehrlich–Schwoebel barrier, by exchange": {"r²SCAN+rVV10": 0.226, "PBEsol": 0.193, "RPBE": 0.236}, "energy at the step's foot, from the terrace": {"r²SCAN+rVV10": -0.383, "PBEsol": -0.386, "RPBE": -0.266}, "adsorption energy at the step's foot": {"r²SCAN+rVV10": -3.222, "PBEsol": -3.591, "RPBE": -2.75}}, "agreement_between_methods": ["The barrier for hopping along the step's foot spans 0.041 eV among these 3 methods, or 12% of their mean size.", "The adsorption energy at the step's foot spans 0.841 eV among these 3 methods, or 26% of their mean size.", "Of descent by a hop and descent by exchange, descent by a hop is lower in RPBE, while descent by exchange is lower in PBEsol, while the two lie within 0.02 eV in r²SCAN+rVV10.", "They agree on the sign of each energy that more than one of them gives."], "rates_per_second": {"about": "At 25, 100, 250 and 400 °C, for crossing one copy of that saddle from the site that its barrier counts from, by transition-state theory with no tunnelling or recrossing. Every method takes r²SCAN+rVV10's prefactors, which treat the adatom alone, on a held slab, as a quantum harmonic oscillator. The prefactors haven't been checked against measurements, and an error of 0.1 eV in a barrier changes a rate 49-fold at 25 °C and 5.6-fold at 400 °C.", "hopping on the terrace": {"prefactor": "1.4e12, 1.4e12, 1.4e12, 1.4e12 (from vibrations of 1.6, 1.7 and 3.2 THz at the site, and 2.0 and 3.2 THz across the saddle)", "note": "The barrier is under 3 kT from 400 °C in PBEsol and RPBE. The motion is then no longer by separate hops, and the rate is only a scale.", "r²SCAN+rVV10": "1.5e9, 5.9e9, 2.8e10, 6.8e10", "PBEsol": "2.8e9, 9.8e9, 4.1e10, 9.0e10", "RPBE": "1.7e9, 6.5e9, 3.0e10, 7.2e10", "fastest_over_slowest": "1.9, 1.6, 1.4, 1.3"}, "hopping along the step's foot": {"prefactor": "1.5e12, 1.5e12, 1.5e12, 1.5e12 (from vibrations of 1.4, 1.6 and 2.8 THz at the site, and 1.6 and 2.7 THz across the saddle)", "r²SCAN+rVV10": "1.2e6, 2.0e7, 4.9e8, 2.9e9", "PBEsol": "5.7e6, 7.0e7, 1.2e9, 5.9e9", "RPBE": "4.7e6, 6.0e7, 1.1e9, 5.4e9", "fastest_over_slowest": "4.9, 3.6, 2.5, 2"}, "descending by a hop": {"prefactor": "1.5e12, 1.5e12, 1.4e12, 1.4e12 (from vibrations of 1.6, 1.8 and 3.2 THz at the site, and 2.1 and 3.0 THz across the saddle)", "r²SCAN+rVV10": "3.2e4, 1.1e6, 6.3e7, 5.9e8", "PBEsol": "3.1e4, 1.1e6, 6.1e7, 5.8e8", "RPBE": "4.5e5, 9.2e6, 2.8e8, 1.9e9", "fastest_over_slowest": "15, 8.5, 4.6, 3.3"}, "descending by exchange": {"prefactor": "1.4e12, 1.4e12, 1.4e12, 1.4e12 (assumed to be that for hopping on the terrace, so these rates may be tenfold off or more)", "r²SCAN+rVV10": "3.2e4, 1.1e6, 6.2e7, 5.8e8", "PBEsol": "8.2e5, 1.5e7, 3.9e8, 2.4e9", "RPBE": "4.3e4, 1.4e6, 7.3e7, 6.6e8", "fastest_over_slowest": "25, 13, 6.3, 4.2"}}, "sites_and_saddles_in_r²SCAN+rVV10": {"terrace site": {"nearest_neighbours_A": "2 Al at 2.76, 1 Al at 2.78", "distance_beyond_the_edge's_row_A": -4.0, "height_over_the_edge's_row_A": 2.21, "most_displaced_atom_of_the_slab": "Al, by 0.15 Å", "adatom's_Hirshfeld_moment_muB": 0.0, "change_in_the_work_function_eV": 0.0, "atoms_around_the_adatom_A": "Bi 0.00 0.00 0.00; Al 1.52 0.41 -2.27; Al -1.52 0.41 -2.27; Al 0.00 -2.14 -1.78; Al 0.00 2.74 -2.81; Al 2.85 -2.08 -1.89; Al -2.86 -2.08 -1.89"}, "saddle on the terrace": {"energy_over_the_terrace_site_eV": 0.176, "nearest_neighbours_A": "2 Al at 2.73, 1 Al at 3.02", "distance_beyond_the_edge's_row_A": -3.49, "height_over_the_edge's_row_A": 2.13, "most_displaced_atom_of_the_slab": "Al, by 0.24 Å", "adatom's_Hirshfeld_moment_muB": 0.0, "change_in_the_work_function_eV": -0.04, "adatom's_rough_share_of_the_motion_along_the_path": 0.85, "atoms_around_the_adatom_A": "Bi 0.00 0.00 0.00; Al -0.66 1.03 -2.44; Al 0.98 -1.70 -1.90; Al -1.93 -1.48 -1.79; Al 2.25 0.88 -2.26; Al -0.54 -3.97 -1.43; Al -3.44 0.89 -2.42"}, "site at the brink": {"energy_over_the_terrace_site_eV": -0.05, "nearest_neighbours_A": "2 Al at 2.76, 1 Al at 2.80", "distance_beyond_the_edge's_row_A": -0.57, "height_over_the_edge's_row_A": 2.14, "most_displaced_atom_of_the_slab": "Al, by 0.21 Å", "adatom's_Hirshfeld_moment_muB": 0.0, "change_in_the_work_function_eV": -0.05, "atoms_around_the_adatom_A": "Bi 0.00 0.00 0.00; Al 1.59 -1.08 -1.98; Al -1.60 -1.07 -1.98; Al 0.00 1.40 -2.42; Al 2.88 1.38 -2.52; Al -2.89 1.38 -2.52"}, "saddle of the descent by a hop": {"energy_over_the_terrace_site_eV": 0.404, "nearest_neighbours_A": "2 Al at 2.67", "distance_beyond_the_edge's_row_A": 0.87, "height_over_the_edge's_row_A": 1.97, "most_displaced_atom_of_the_slab": "Al, by 0.16 Å", "adatom's_Hirshfeld_moment_muB": 0.4, "cell's_moment_muB": 0.42, "change_in_the_work_function_eV": 0.07, "adatom's_rough_share_of_the_motion_along_the_path": 0.8, "atoms_around_the_adatom_A": "Bi 0.00 0.00 0.00; Al -1.57 0.47 -2.11; Al 1.57 0.46 -2.11; Al 0.00 2.76 -2.56; Al -1.41 -1.71 -3.93; Al 1.41 -1.70 -3.94; Al 0.00 0.74 -4.48"}, "saddle of the descent by exchange": {"energy_over_the_terrace_site_eV": 0.402, "nearest_neighbours_A": "1 Al at 2.85, 1 Al at 2.88, 1 Al at 2.89, 1 Al at 3.07", "distance_beyond_the_edge's_row_A": -0.29, "height_over_the_edge's_row_A": 1.43, "most_displaced_atom_of_the_slab": "Al, by 1.99 Å, with its neighbours 1 Al at 2.58, 1 Al at 2.61, 1 Al at 2.77, 1 Bi at 2.89 Å", "adatom's_Hirshfeld_moment_muB": 0.0, "change_in_the_work_function_eV": -0.04, "adatom's_rough_share_of_the_motion_along_the_path": 0.31, "atoms_around_the_adatom_A": "Bi 0.00 0.00 0.00; Al -1.09 1.83 -1.90; Al -2.48 -0.57 -1.35; Al 1.45 -2.22 -1.16; Al 1.80 1.71 -1.80; Al 3.43 -0.53 -1.34; Al -1.07 -0.31 -3.79; Al 1.77 -0.36 -3.69"}, "site at the step's foot": {"energy_over_the_terrace_site_eV": -0.383, "nearest_neighbours_A": "2 Al at 2.83, 2 Al at 3.02, 1 Al at 3.23", "distance_beyond_the_edge's_row_A": 2.3, "height_over_the_edge's_row_A": 0.37, "most_displaced_atom_of_the_slab": "Al, by 0.11 Å", "adatom's_Hirshfeld_moment_muB": 0.0, "change_in_the_work_function_eV": -0.08, "atoms_around_the_adatom_A": "Bi 0.00 0.00 0.00; Al 1.49 2.26 -0.84; Al -1.49 2.26 -0.84; Al 1.43 0.04 -2.66; Al -1.43 0.04 -2.66; Al 0.00 -2.38 -2.18; Al 0.00 2.45 -3.25"}, "saddle along the step's foot": {"energy_over_the_terrace_site_eV": -0.022, "nearest_neighbours_A": "1 Al at 2.81, 2 Al at 2.91, 1 Al at 3.15", "distance_beyond_the_edge's_row_A": 2.91, "height_over_the_edge's_row_A": 0.13, "most_displaced_atom_of_the_slab": "Al, by 0.21 Å", "adatom's_Hirshfeld_moment_muB": 0.0, "change_in_the_work_function_eV": -0.04, "adatom's_rough_share_of_the_motion_along_the_path": 0.9, "atoms_around_the_adatom_A": "Bi 0.00 0.00 0.00; Al -0.43 0.71 -2.68; Al 1.07 -1.75 -2.06; Al -0.43 2.79 -0.72; Al -1.78 -1.68 -1.98; Al 2.45 0.68 -2.53; Al 2.46 2.79 -0.70; Al -3.25 0.68 -2.55"}}, "clean_surface": {"work_function_eV": {"r²SCAN+rVV10": 4.23, "PBEsol": 4.17, "RPBE": 4.04}}, "free_atom": {"moment_muB": {"r²SCAN+rVV10": 3.0, "PBEsol": 3.0, "RPBE": 3.0}}, "run_times": ["r²SCAN+rVV10 relaxation of a bulk metal in the DFT code (1 atoms): 7 s on 8 vCPUs (AMD EPYC).", "r²SCAN+rVV10 relaxation of a clean slab (80 atoms): 116 s on 16 vCPUs (AMD EPYC).", "search for sites and paths on the learned potential PET-MAD-S v1.6.0 (81 atoms): 445 s on 8 vCPUs (Intel Xeon).", "r²SCAN+rVV10 single points that steer the search in the DFT code, 5 runs (81 atoms): 12 s each on one H100.", "search for sites and paths on the learned potential PET-OMAD-S v1.0.0, corrected to the DFT points so far, 4 runs (81 atoms): 312 to 451 s each on 8 vCPUs (AMD EPYC, Intel Xeon).", "r²SCAN+rVV10 points that settle a minimum, and its search for lower states, in the DFT code, 4 runs (81 atoms): 31 to 34 s each on one H100.", "r²SCAN+rVV10 points that settle a saddle, and its search for lower states, in the DFT code, 4 runs (81 atoms): 33 to 37 s each on one H100.", "r²SCAN+rVV10 single point of a clean slab, with the search for lower states, in the DFT code (80 atoms): 119 s on 16 vCPUs (AMD EPYC).", "r²SCAN+rVV10 states of a free atom in the DFT code (1 atoms): 44 s on 8 vCPUs (AMD EPYC).", "r²SCAN+rVV10 single points for the adatom's vibrations in the DFT code, 6 runs (81 atoms): 17 to 26 s each on one H100.", "PBEsol relaxation of a bulk metal in the DFT code (1 atoms): 5 s on 8 vCPUs (AMD EPYC).", "PBEsol relaxation of a clean slab, 2 runs (80 atoms): 12 to 68 s each on 16 vCPUs (AMD EPYC).", "PBEsol single point of a clean slab, with the search for lower states, in the DFT code (80 atoms): 74 s on 16 vCPUs (AMD EPYC).", "PBEsol states of a free atom in the DFT code (1 atoms): 13 s on 8 vCPUs (AMD EPYC).", "PBEsol points that settle a minimum, and its search for lower states, in the DFT code, 3 runs (81 atoms): 18 to 21 s each on one H100.", "PBEsol points that settle a saddle, and its search for lower states, in the DFT code, 4 runs (81 atoms): 20 to 30 s each on one H100.", "RPBE relaxation of a bulk metal in the DFT code (1 atoms): 6 s on 8 vCPUs (AMD EPYC).", "RPBE relaxation of a clean slab, 2 runs (80 atoms): 13 to 66 s each on 16 vCPUs (AMD EPYC).", "RPBE single point of a clean slab, with the search for lower states, in the DFT code (80 atoms): 107 s on 16 vCPUs (AMD EPYC).", "RPBE states of a free atom in the DFT code (1 atoms): 14 s on 8 vCPUs (AMD EPYC).", "RPBE points that settle a minimum, and its search for lower states, in the DFT code, 3 runs (81 atoms): 23 to 25 s each on one H100.", "RPBE points that settle a saddle, and its search for lower states, in the DFT code, 4 runs (81 atoms): 20 to 26 s each on one H100."]}